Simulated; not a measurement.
{"formula": "KNbS2", "space_group": "P6_3/mmc", "property": "surface energy and band edges", "of": {"face": "(1 0 -1 0)", "termination": "S, with KNb at 1.00 Å beneath it as cut"}, "method": {"name": "r²SCAN on a slab, with HSE06 for the band edges that are marked so", "program": "dft", "known_error": "In our tests on ten faces, ionisation energies were on average 0.4 eV off in HSE06 and 0.8 in r²SCAN, and up to 1.1 and 1.7 too low (MgO), and seven faces' affinities 0.3 and 0.4 eV off on average, and up to 0.9 and 1.2; the surface energy is untested."}, "notes": ["The band edges given are the crystal's own.", "The surface stress is rough: in our test on one face of a metal, it went from 0.8 to 1.9 N/m with the mesh and the thickness.", "The slab is bare and stoichiometric. A learned potential (PET-OMat) chose its cut and starting positions, from which r²SCAN relaxed it, with its middle held. A reconstruction may have been missed."], "caution": "Some of these results are doubtful; see the notes after them.", "values": {"surface_energy_J_per_m2": 0.99, "ionisation_energy_eV": 3.09, "electron_affinity_eV": 2.11, "ionisation_energy_hse06_eV": 3.34, "electron_affinity_hse06_eV": 2.06, "work_function_eV": 3.25, "gap_at_face_eV": 0.0, "tensile_surface_stress_averaged_over_directions_N_per_m": 0.5, "outer_atoms_move_out_from_slab_middle_A": {"S": -0.13}}, "structure": {"cell": {"a": 3.463, "c": 15.542}, "sites": [["K", "2a", 0, 0, 0], ["Nb", "2b", 0, 0, 0.25], ["S", "4f", "1/3", "2/3", 0.1512]], "relaxed_in": "r²SCAN", "starting_structure": "a calculated one from the Materials Project", "slab": {"atoms": 48, "thickness_A": 18.0, "surface_cell": {"a": 3.46, "b": 15.54, "gamma": 90.0}}}, "ground_state": {"method": "r²SCAN", "program": "dft", "energy_above_hull_meV_per_atom": 0, "magnetic_order": "none"}, "notes_on_the_results": {"notes": ["Those differ slightly, which adds to the error of any difference between the runs, and can by itself fail a check.", "The face has states of its own at the Fermi level. Moments or a larger reconstruction could open a gap and lower the energy.", "In the slab's middle the Fermi level lies 0.2 eV under the crystal's gap. In a thick crystal, charge would pass between the face and the inside and bend the bands, so the ionisation energy and the affinity may be too low by about as much.", "HSE06 was run on a mesh that is coarse for a slab with no gap, so its band edges are less sure.", "The cut breaks 7.4 K–S (3.09 Å) and 7.4 Nb–S (2.52 Å) bonds per nm², besides 7.4 Nb–Nb (3.46 Å) contacts, for the two new faces together.", "Another cut of this face gives 1.1 J/m².", "The remaining notes are on the crystal's structure and ground state.", "At its size, the gap in r²SCAN is typically 20 to 40% too narrow, by our tests, and can be under half the real one."]}, "run_times": {"this_property": ["The learned potential PET-OMat, first guess at the structure, which DFT may not use (8 atoms): 8 s on 4 vCPUs (AMD EPYC).", "The learned potential PET-OMat, screening and relaxations of candidate slabs, 3 runs (at most 128 atoms): from 49 s (1 face) to 5.8 min (14 faces) on 16 vCPUs (Intel Xeon), summing to 8.5 min.", "r²SCAN relaxation in a fixed cell, 9 runs (cell with vacuum): from 9 s (16 atoms, 15 k-points, 4 steps) to 56 s (48 atoms, 33 k-points, 5 steps) on 16 vCPUs (AMD EPYC), summing to 4.8 min.", "r²SCAN single point, 2 runs (16 atoms, cell with vacuum): 14 s (15 k-points) and 25 s (45 k-points) on 4 vCPUs (AMD EPYC).", "r²SCAN single point (32 atoms, 45 k-points, cell with vacuum): 28 s on 16 vCPUs (AMD EPYC).", "r²SCAN single point, 5 runs: from 12 s (16 atoms, 135 k-points) to 44 s (8 atoms, 1,408 k-points) on 4 vCPUs (AMD EPYC), summing to 2.5 min.", "r²SCAN single point, 5 runs (cell with vacuum): from 30 s (64 atoms, 10 k-points) to 65 s (48 atoms, 64 k-points) on 16 vCPUs (AMD EPYC), summing to 4.0 min.", "r²SCAN single point with band energies (32 atoms, 45 k-points, bands at 37 k-points, cell with vacuum): 43 s on 16 vCPUs (AMD EPYC).", "HSE06 single point with band energies (8 atoms, 128 k-points, bands at 5 k-points): 21 s on 16 vCPUs (AMD EPYC).", "r²SCAN single point with band energies, 2 runs (8 atoms, bands at 1 k-point): 5 s (72 k-points) and 6 s (128 k-points) on 4 vCPUs (AMD EPYC).", "HSE06 single point (16 atoms, 15 k-points, cell with vacuum): 71 s on 16 vCPUs (AMD EPYC).", "HSE06 single point, 2 runs (32 atoms, 12 k-points, cell with vacuum): 86 s to 2.1 min each on 16 vCPUs (AMD EPYC).", "Together these used 6.5 vCPU-hours.", "These runs were for 4 cuts of its faces together."]}}